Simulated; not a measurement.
{"formula": "Yb2AmTaO6", "space_group": "P2_1/c", "property": "electric field gradients and quadrupole couplings", "method": {"name": "r²SCAN", "program": "dft", "known_error": "In our tests on 74 crystals, none a known magnet or with a U, 83 quadrupole couplings lay typically 10% from the measured ones, but small ones can be far off, and in four salts with nearly degenerate d orbitals Fe's Mössbauer splittings were mostly 1.6 to 3 times too large."}, "notes": ["The gradients are for atoms at rest. Vzz is the tensor's principal value of largest size. A coupling is the size of eQVzz/h, for the isotope's tabulated quadrupole moment Q (Stone, IAEA, INDC(NDS)-0833, 2021). A site's number counts its element's sites in the structure's order.", "Spin–orbit coupling is left out, which can move the gradients at and beside Yb, Am and Ta. In our tests it moved some heavy elements' by next to nothing, and Bi's in Bi₂Se₃ by over half.", "The gradients are those of the magnetic state, whose order, uneven filling of the orbitals or slight distortion can give a site a gradient or an asymmetry that the structure's symmetry forbids. Where it makes a site's atoms differ, the largest is given. An NQR line leaves out the hyperfine field of that order, which would split it.", "The remaining notes are on the crystal's structure and ground state.", "Nearly all the compounds of Am from which the hull is built are copies of like elements' compounds, so a missing competing phase is likelier than usual.", "r²SCAN binds trivalent Yb too weakly, by about 0.6 eV for each Yb atom beyond its usual error, and divalent YbCl₂ by 0.4, in our tests against measurement. It also puts Yb's filled 4f levels too high, which narrows the gap of a compound of divalent Yb or closes it.", "A partly filled 5f shell has several states in r²SCAN, and a calculation can end in one that is up to 0.1 eV per atom above the lowest, with another gap and another ranking of the magnetic orders. In our tests against measurement, r²SCAN bound trivalent americium too weakly, by about 0.8 eV for each Am atom, and tetravalent by 0.4. So it can make americium divalent where it really isn't.", "The ground state's moments on americium are the spins alone, without the orbital moments that spin–orbit coupling brings. In trivalent americium, the usual kind, the orbital moment cancels the spin, so americium may really have no moment.", "r²SCAN puts the filled 5f levels of americium too high and the empty ones too low, which can close a gap, and then makes its magnetic order unreliable.", "r²SCAN can give a metal moments that are too large, or that the real one lacks, and can choose the wrong order."], "caution": "Some of these results are doubtful; see the notes after them.", "structure": {"cell": {"a": 5.597, "b": 5.971, "c": 10.015, "beta": 124.95}, "sites": [["Yb", "4e", 0.2424, 0.0491, 0.7311], ["Am", "2a", 0, 0, 0], ["Ta", "2d", 0.5, 0, 0.5], ["O", "4e", 0.1482, 0.0877, 0.2791], ["O", "4e", 0.2409, 0.6636, 0.0416], ["O", "4e", 0.437, 0.2255, 0.0951]], "relaxed_in": "r²SCAN", "starting_structure": "a guess, made by putting other elements into another crystal's structure, with its cell estimated from like compounds, by learned potentials and a fit to DFT's volumes"}, "values": {"sites": {"Yb": {"Vzz_1e21_V_per_m2": null}, "Am": {"Vzz_1e21_V_per_m2": null}, "Ta": {"Vzz_1e21_V_per_m2": -11.1, "asymmetry": 0.59, "isotope": "181Ta", "quadrupole_coupling_size_MHz": 854, "highest_NQR_line_MHz": 176}, "O1": {"Vzz_1e21_V_per_m2": -0.66, "asymmetry": 0.68, "Vzz_axis": "at 67° to its shortest bond (to Ta)", "isotope": "17O", "quadrupole_coupling_size_MHz": 0.41, "highest_NQR_line_MHz": 0.114}, "O2": {"Vzz_1e21_V_per_m2": 1.69, "asymmetry": 0.2, "Vzz_axis": "at 79° to its shortest bond (to Ta)", "isotope": "17O", "quadrupole_coupling_size_MHz": 1.04, "highest_NQR_line_MHz": 0.311}, "O3": {"Vzz_1e21_V_per_m2": -1.58, "asymmetry": 0.44, "Vzz_axis": "at 84° to its shortest bond (to Ta)", "isotope": "17O", "quadrupole_coupling_size_MHz": 0.977, "highest_NQR_line_MHz": 0.283}}}, "ground_state": {"method": "r²SCAN", "program": "dft", "energy_above_hull_meV_per_atom": 90, "magnetic_order": "ferromagnetic"}, "notes_on_the_results": {"notes": ["In 10²¹ V/m², Vzz comes out as −17.2 (asymmetry 0.80) at Yb and −40.0 (asymmetry 0.57) at Am. That isn't given as a value, since the f shell may be partly filled, and this calculation can't be relied on for which of its orbitals are filled.", "By Löwdin's projections, O1's p orbital along the axis of Vzz holds 1.67 electrons, and the two across it 1.65 each on average; O2's p orbital along the axis of Vzz holds 1.64 electrons, and the two across it 1.65 each on average; O3's p orbital along the axis of Vzz holds 1.67 electrons, and the two across it 1.64 each on average. These counts move charge from anions to cations, so they compare only between sites with like neighbours, and to about 0.03 electron. In our tests an imbalance of under 0.2 electron followed the gradient poorly.", "At Ta, a coarser mesh of k-points may change the gradient by up to a quarter, or by 0.04 × 10²¹ V/m² where it is small.", "The remaining notes are on the crystal's structure and ground state.", "Another structure of this formula, one built by analogy with a form of Ca₂NdTaO₆, in space group Pc, lies 71 meV per atom below the crystal.", "With an open 4f shell on Yb, the crystal may really have a gap: in our tests r²SCAN left none in NaYbS₂, to which HSE06 gave 2.2 eV.", "Spin–orbit coupling takes the ground state's density of states at the Fermi level from 0.86 to 1.18 per eV per atom. So large a change may come from a sharp peak, and is then unreliable."]}, "run_times": {"this_property": ["r²SCAN single point with electric field gradients, 2 runs (20 atoms, spin-polarised): 9.5 min (336 k-points) and 22 min (672 k-points) on 32 vCPUs (Intel Xeon).", "r²SCAN single point (20 atoms, 360 k-points, spin-polarised): 14 min on 32 vCPUs (Intel Xeon).", "Together these used 24 vCPU-hours."]}}